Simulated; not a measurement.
{"formula": "Ca8Rh2Pd", "space_group": "Cm", "property": "plasma frequency and Fermi velocity", "method": {"name": "r²SCAN", "program": "The DFT code and BoltzTraP2 26.3.1", "known_error": "In our tests on 28 metals, its plasma frequencies missed the measured ones by 13% in the median and were mostly too high, most of all in the magnets Fe and FeSn, at 1.7 and 2.6 times the measured."}, "notes": ["BoltzTraP2 interpolated the bands from 498 irreducible k-points. The sums over the Fermi surface are at 300 K, without spin–orbit coupling. The plasma frequency is Drude's, unscreened. All electrons are taken to have one mean free path λ, which isn't calculated. Correlations that make electrons heavier are left out."], "values": {"plasma_frequency_eV": 2.58, "rms_fermi_velocity_1e5_m_per_s": 3.51, "resistivity_times_mean_free_path_1e-16_ohm_m2": 27.2, "lowest_plasma_frequency_eV": 2.26, "highest_plasma_frequency_eV": 2.96, "resistivity_times_mean_free_path_along_best_axis_1e-16_ohm_m2": 21.7, "resistivity_times_mean_free_path_along_worst_axis_1e-16_ohm_m2": 33.3}, "structure": {"cell": {"a": 8.685, "b": 12.851, "c": 6.15, "beta": 108.04}, "sites": [["Ca", "2a", 0, 0, 0], ["Ca", "2a", 0.2708, 0, 0.5982], ["Ca", "4b", 0.128, 0.2833, 0.7887], ["Ca", "4b", 0.339, 0.3654, 0.3784], ["Ca", "4b", 0.4281, 0.1359, 0.1856], ["Rh", "4b", 0.1396, 0.1858, 0.3032], ["Pd", "2a", 0.6285, 0, 0.977]], "relaxed_in": "r²SCAN", "starting_structure": "a calculated one from the Alexandria database"}, "ground_state": {"method": "r²SCAN", "program": "dft", "energy_above_hull_meV_per_atom": 71, "magnetic_order": "none"}, "notes_on_the_results": {"notes": ["The plasma frequency is 2.96 eV at 5° from the normal to the ab plane, 2.49 along b and 2.26 at 5° from a, with a root mean square of 2.58. On their own k-mesh, these sums have 0.62 states per eV and atom at the Fermi level.", "The resistivity times λ is 21.7 × 10⁻¹⁶ Ω m² at 2° from the normal to the ab plane, 29.3 along b and 33.3 at 2° from a, with a harmonic mean of 27.2."]}, "run_times": {"this_property": ["r²SCAN single point with band energies, 5 runs (11 atoms, 150 k-points): from 23 s (bands at 76 k-points) to 44 s (bands at 498 k-points) on 16 vCPUs (AMD EPYC), summing to 3.0 min.", "BoltzTraP2, band interpolation and Boltzmann transport, 3 runs (11 atoms): from 3 s (5 bands, 76 irreducible k-points) to 4 s (6 bands, 498 irreducible k-points) on 4 vCPUs (AMD EPYC), summing to 10 s.", "Together these used 49 vCPU-minutes."]}}